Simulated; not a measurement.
{"formula": "YWO4", "space_group": "Cmmm", "property": "relaxed structure and formation energy", "method": {"name": "r²SCAN+U (U = 3 eV on W)", "program": "dft", "known_error": "On oxides and halides with a U in our tests, it missed measured formation enthalpies by 0.03 eV per atom and volumes by 1% on average. Its competing phases and elements may have used one too. Put on one zero, their energies agreed within 0.13 meV per atom in nine of ten, but about one magnetic run in fifty ended in another state."}, "notes": ["A learned potential took the relaxation's first steps, and DFT finished it. No distortion of lower symmetry was looked for, except any that an order of spins or orbitals brings, so the crystal may be unstable against one.", "The values with spin–orbit coupling rest on a further run, with no atom moved and the spins started along c. All the others leave it out.", "The hull is built from a list of measured and predicted phases of these elements, in the same method. Most of those were relaxed by a learned potential and then loosely by DFT, which in a few left the potential's cell as it was.", "The energies of the metals with a U, and of O₂, F₂ and Cl₂, each have a shift that is fitted to measured formation enthalpies.", "A label such as O1 counts that element's sites, in the structure's order.", "The formation energy is relative to hcp Y (ferromagnetic in r²SCAN+U, unlike the real metal; the moments lower it by about 40 meV per atom), W's fitted energy and O₂'s fitted energy.", "Its gap is called direct or indirect in the zone of the magnetic cell, which is 4 times as large as the crystal's primitive cell and folds its bands.", "The formation energy isn't corrected for spin–orbit coupling.", "The gap in r²SCAN+U may be too narrow, but a U on Mo or W can also open a gap in a crystal that is really a metal.", "The magnetic orders were compared without spin–orbit coupling, which is strong on W, and can change which is lowest.", "r²SCAN+U can choose the wrong magnetic order, or give one to a crystal that really has none.", "A U can give moments to a compound with one d electron that really has none, as it does the metal SrVO₃, and VO₂, whose ions really pair."], "caution": "Some of these results are doubtful; see the notes after them.", "structure": {"cell": {"a": 6.79, "b": 6.983, "c": 3.308}, "sites": [["Y", "2a", 0, 0, 0], ["W", "2c", 0.5, 0, 0.5], ["O", "4h", 0.2215, 0, 0.5], ["O", "4i", 0, 0.3241, 0]], "relaxed_in": "r²SCAN+U (U = 3 eV on W)", "before_relaxation": {"source": "a calculated one from the Alexandria database", "space_group": "Cmmm", "cell": {"a": 6.895, "b": 7.117, "c": 3.336}, "sites": [["Y", "2a", 0, 0, 0], ["W", "2c", 0.5, 0, 0.5], ["O", "4h", 0.2193, 0, 0.5], ["O", "4i", 0, 0.3226, 0]]}}, "values": {"formation_energy_eV_per_atom": -2.913, "energy_above_hull_meV_per_atom": 74, "band_gap_eV": 1.9, "gap_is_direct": false, "least_direct_gap_eV": 2.47, "density_g_per_cm3": 7.13, "volume_Å3_per_atom": 13.07, "magnetic_order": "antiferromagnetic", "kind_of_order_is_decided_in_this_method": true, "net_moment_μB_per_formula_unit": 0.0, "band_gap_with_spin_orbit_eV": 1.92, "dimensions_of_bonding": 3, "is_polar": false, "nearest_neighbours_Å": {"W–O": 1.89, "Y–O": 2.24}, "neighbours": {"Y": "6 O (4 at 2.24 and 2 at 2.26 Å) [YO₆ octahedron, angles 85 to 95°]", "W": "6 O (2 at 1.89 and 4 at 2.06 Å) [WO₆ octahedron, angles 73 to 107°]", "O1": "1 W at 1.89 Å and 2 Y at 2.24 Å", "O2": "2 W at 2.06 Å and 1 Y at 2.26 Å"}, "shortest_distances_of_other_pairs_Å": {"Y–Y": 3.31, "W–W": 3.31, "Y–W": 3.78}, "lowest_mixture_of_other_formulas": [{"formula": "Y2WO6", "space_group": "P2/c", "share_of_atoms": 0.75, "formation_energy_eV_per_atom": -3.321, "structure_is_from": "the Materials Project"}, {"formula": "WO2", "space_group": "P4_2/mnm", "share_of_atoms": 0.25, "formation_energy_eV_per_atom": -1.988, "structure_is_from": "the Materials Project"}], "energy_above_that_mixture_meV_per_atom": 74}, "notes_on_the_results": {"notes": ["One compound that might be among its lowest competing phases, W₈O₂₁ (from the Materials Project, space group Pbam, with 116 atoms in its primitive cell), went uncalculated, so the energy above the hull may be too low.", "Another structure of this formula, one built by analogy in space group P2/c, lies 70 meV per atom below the crystal. That structure has a formation energy of −2.983 eV per atom and 12.2 Å³ per atom, and is listed with 12 atoms in its primitive cell. On its own mesh of k-points, that structure's gap is 1.6 eV in r²SCAN+U (a full calculation may find another magnetic order, and a gap that differs by about 1 eV).", "Occupations of the d shells' natural orbitals, out of 1 for each spin, with U = 3 eV on W: W, majority 0.97, 0.40, 0.34, 0.29 × 2 and minority 0.37, 0.34, 0.26 × 2, 0.13.", "The electrons with a U may settle in several states, and this is the lowest that a search found in this cell.", "A U works against bonds between atoms of Mo or W, and favours moments in their place: in our tests with r²SCAN, it removed the pairs of MoO₂'s measured structure, and took the real La₂Mo₂O₇ from 9 to 67 meV per atom above the hull. Here such atoms have moments and lie near enough to bond, so those moments, the structure and any gap may be false, and the crystal may seem more stable than it is."]}, "run_times": {"relaxation_and_ground_state": ["r²SCAN+U single point, 21 runs: from 4 s (6 atoms, 128 k-points, spin-polarised, light settings) to 37 s (24 atoms, 128 k-points, spin-polarised) on 4 vCPUs, summing to 4.3 min.", "r²SCAN+U search for the lowest filling of the orbitals, 2 runs (spin-polarised, light settings): 5 s (6 atoms, 45 k-points) and 26 s (24 atoms, 18 k-points) on 4 vCPUs.", "r²SCAN+U relaxation (6 atoms, 128 k-points, spin-polarised, 6 steps): 8 s on 4 vCPUs (Intel Xeon 6975P-C).", "r²SCAN+U single point with band energies, 2 runs (24 atoms, 128 k-points, spin-polarised): 16 s (bands at 37 k-points) and 29 s (bands at 67 k-points) on 16 vCPUs (AMD EPYC).", "r²SCAN+U single point with band energies (24 atoms, 128 k-points, bands at 22 k-points, spin-polarised): 62 s on 4 vCPUs (Intel Xeon 6975P-C).", "r²SCAN+U+SOC single point with band energies (24 atoms, 20 k-points, bands at 15 k-points): 2.3 min on 16 vCPUs (Intel Xeon).", "Together these used 73 vCPU-minutes."]}}